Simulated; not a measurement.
{"material": "amorphous Tb₀.₈Si₀.₂O₀.₉₇N₀.₄₂ on monolayer MoS₂", "family": "amorphous insulators on monolayer channels", "design": {"channel": "MoS2", "host": "Tb", "guest": "Si", "share": 0.2, "nitrogen": 0.3}, "what": "one periodic stack of amorphous Tb₀.₈Si₀.₂O₀.₉₇N₀.₄₂ and monolayer MoS₂, with two interfaces", "formula": "Mo12Tb40H8N22O51S24Si10", "method": "A stack is periodic, with one perfect trigonal prismatic sheet of 12 formula units between the two faces of a film of the insulator. The film was melted and quenched alone by the learned potential PET-MAD, with every mass set to 25 u, and four hydrogens on each face, which extra anions balance (two H₂O in an oxide). Restraints kept it within 21 Å, the anions apart, and each hydrogen on an anion near its face. That potential, with D3's dispersion, laid the sheet on the film and set the stack's height. Then r²SCAN+rVV10 relaxed its atoms for up to about eight steps at Γ, and r²SCAN at one other k-point lined up the sheet and the film's middle by the potentials at their atoms. The insulator's edges are medians over 6 cells of the glass alone, which PET-MAD quenched and r²SCAN relaxed. They are from PBE0 with 1/ε∞ of exact exchange, in one snapshot of PET-MAD's zero-point and 300 K vibrations. The sheet is cut from the 2H crystal, as r²SCAN+rVV10 relaxes that. Its edges are the free sheet's in HSE06, each moved as spin–orbit coupling moves r²SCAN's. The code is our DFT code, but for the crystal, the spin–orbit shifts and the glass's ε∞, which are VASP's.", "check_against_measurements": {"summary": "This method failed its check, against 20 barriers for holes by photoemission on MoS₂ and WS₂ of one or more layers. A change of insulator was 1.31 eV off (root mean square), where 0.5 was allowed and predicting no change gives 1.28. The values were 1.0 eV off, and the worst, one each of TiO₂ and ZnO, 2.5 eV. Three changes of channel on silica were 0.95 eV off, against 0.57. Six conduction edges by internal photoemission were from 0.4 eV too low to 1.4 eV too high. These figures are from before hydrogen was tethered to the anions in the melt. The channel's gap, which the barrier for electrons subtracts, is unchecked, as are the density, the permittivity and the bonds.", "properties": {}}, "known_limit": "Where our DFT code holds a lanthanide's 4f shell in the core, it uses pslibrary's PAW files with an added f projector. That projector was set by agreement with VASP, so a repeat in VASP isn't wholly independent.", "caveats": ["The barriers rest on the dipoles of the film's faces, which the potential and the assumed amount of hydrogen set, and the standard errors leave that out. The potential feels no long-range field, and nothing keeps a film unpolarised. So a stack's barriers are for the film's middle, between faces whose own can differ by 2 eV. An insulator that is grown on a sheet may meet it quite differently, and its screening of the sheet's gap isn't included.", "A stack has a gap if r²SCAN gives it over 0.3 eV at its one k-point. The others are averaged in, and the mean is unsound if they are the majority.", "The learned potential treated Tb as Y. DFT has Tb with its 4f shell in the core, so the edges leave out any 4f levels.", "By our own rule, a cell is partly crystallised if its cations' strongest Bragg peak is over half a perfect crystal's. Glassy ones have 0.15 to 0.4 of it, and some lie between.", "The hybrid's gaps of these glasses can miss those of real films by about 2 eV either way. Silica's is 9.9 eV against a measured 8.9 (Afanas'ev and Stesmans, 2000).", "The quick quench leaves defects in some films, such as molecules of water, or silicon with under four anions."], "this_stack": {"electron_barrier_ev": null, "hole_barrier_ev": null, "r2scan_gap_at_one_k_point_ev": 0.23}, "mean_of_all_stacks": {"electron_barrier_ev": null, "hole_barrier_ev": null, "percent_with_a_gap": 25.0}, "partly_crystallised": false, "strongest_bragg_peak_of_the_cations": 0.191, "closest_pair_across_without_hydrogen": {"atoms": "S–Tb", "angstrom": 2.92}, "hydrogens_on_no_anion": 0, "oxygens_with_two_or_more_hydrogens": 0, "silicons_with_under_four_anions": 0, "quench_ps": 15.0, "structure_from_learned_potential": {"lattice_angstrom": [[11.0, 0.0, 0.0], [-5.5, 9.526, 0.0], [0.0, 0.0, 24.458]], "sites_fractional": [["Mo", 0.1638, 0.6789, 0.0586], ["S", 0.8291, 0.3427, 0.9936], ["S", 0.8304, 0.3446, 0.1198], ["Mo", 0.3291, 0.0123, 0.0586], ["S", 0.9999, 0.6841, 0.9963], ["S", 0.9958, 0.6769, 0.1219], ["Mo", 0.1628, 0.1797, 0.0588], ["S", 0.8335, 0.846, 0.9941], ["S", 0.8279, 0.8461, 0.1201], ["Mo", 0.3291, 0.5119, 0.0574], ["S", 0.9975, 0.179, 0.9935], ["S", 0.9945, 0.178, 0.1213], ["Mo", 0.4958, 0.8452, 0.0568], ["S", 0.1608, 0.5118, 0.9946], ["S", 0.1629, 0.5124, 0.1211], ["Mo", 0.4959, 0.3457, 0.0572], ["S", 0.1626, 0.0139, 0.9959], ["S", 0.1641, 0.0139, 0.1232], ["Mo", 0.6639, 0.6776, 0.0563], ["S", 0.3277, 0.3448, 0.9942], ["S", 0.3307, 0.3478, 0.1217], ["Mo", 0.8296, 0.0128, 0.0569], ["S", 0.4967, 0.6787, 0.9932], ["S", 0.4984, 0.6801, 0.1199], ["Mo", 0.6618, 0.1777, 0.057], ["S", 0.3281, 0.846, 0.9941], ["S", 0.3309, 0.845, 0.122], ["Mo", 0.8292, 0.5112, 0.0567], ["S", 0.494, 0.1771, 0.9938], ["S", 0.4977, 0.1807, 0.1212], ["Mo", 0.9983, 0.8477, 0.0594], ["S", 0.6625, 0.5113, 0.9929], ["S", 0.6627, 0.5117, 0.12], ["Mo", 0.9964, 0.3442, 0.0573], ["S", 0.6626, 0.0112, 0.9937], ["S", 0.6607, 0.0109, 0.1203], ["O", 0.6034, 0.5767, 0.3724], ["Tb", 0.9561, 0.4858, 0.5339], ["N", 0.7822, 0.37, 0.7809], ["O", 0.1761, 0.6618, 0.5647], ["O", 0.8252, 0.0721, 0.6072], ["Tb", 0.7665, 0.0821, 0.5173], ["O", 0.0392, 0.074, 0.8602], ["O", 0.9569, 0.7988, 0.4388], ["Si", 0.522, 0.7657, 0.7159], ["Si", 0.6261, 0.3011, 0.7432], ["Tb", 0.7999, 0.5491, 0.6407], ["Tb", 0.967, 0.1463, 0.2978], ["O", 0.3431, 0.4258, 0.7854], ["Tb", 0.2474, 0.578, 0.7777], ["O", 0.6754, 0.8785, 0.4397], ["Tb", 0.136, 0.281, 0.5002], ["N", 0.4906, 0.7053, 0.2694], ["Tb", 0.4387, 0.4673, 0.6847], ["N", 0.572, 0.489, 0.6043], ["Tb", 0.6805, 0.8331, 0.6152], ["Tb", 0.9852, 0.7949, 0.2982], ["Tb", 0.4938, 0.7317, 0.486], ["O", 0.5647, 0.4137, 0.7594], ["O", 0.5901, 0.9228, 0.6843], ["Tb", 0.9007, 0.3126, 0.4071], ["Tb", 0.8029, 0.5937, 0.8102], ["N", 0.7365, 0.3653, 0.2432], ["O", 0.7925, 0.0549, 0.2384], ["Tb", 0.0795, 0.1765, 0.6299], ["O", 0.8833, 0.8353, 0.6237], ["O", 0.489, 0.2106, 0.3947], ["Tb", 0.4179, 0.3775, 0.4004], ["N", 0.4894, 0.791, 0.7816], ["O", 0.6806, 0.227, 0.5577], ["Tb", 0.3422, 0.8195, 0.2878], ["O", 0.6673, 0.7175, 0.5347], ["Tb", 0.6034, 0.7805, 0.3528], ["O", 0.1157, 0.6975, 0.2672], ["O", 0.5494, 0.8828, 0.5555], ["N", 0.514, 0.1306, 0.7551], ["N", 0.8249, 0.5961, 0.5446], ["O", 0.1706, 0.3471, 0.6931], ["N", 0.8376, 0.8901, 0.3273], ["Tb", 0.1553, 0.7766, 0.4315], ["O", 0.431, 0.0471, 0.6289], ["O", 0.8316, 0.4434, 0.451], ["O", 0.1626, 0.9171, 0.513], ["Tb", 0.3301, 0.4701, 0.2713], ["N", 0.6355, 0.7099, 0.6983], ["Tb", 0.3391, 0.1177, 0.3125], ["Tb", 0.6178, 0.28, 0.4776], ["O", 0.121, 0.7005, 0.7963], ["O", 0.8383, 0.2169, 0.7136], ["N", 0.8973, 0.6591, 0.7246], ["Tb", 0.6855, 0.1487, 0.6414], ["O", 0.1136, 0.5487, 0.4111], ["Si", 0.1102, 0.9723, 0.8366], ["N", 0.8069, 0.6939, 0.2371], ["N", 0.4662, 0.3167, 0.8626], ["N", 0.2863, 0.627, 0.8708], ["O", 0.7447, 0.9044, 0.8761], ["O", 0.3024, 0.4909, 0.46], ["O", 0.9505, 0.2959, 0.4952], ["N", 0.9387, 0.8359, 0.8216], ["O", 0.1467, 0.3674, 0.5806], ["Tb", 0.2973, 0.036, 0.706], ["Tb", 0.4193, 0.1018, 0.8432], ["Tb", 0.9073, 0.9685, 0.416], ["N", 0.5709, 0.4606, 0.4822], ["N", 0.0963, 0.3624, 0.2501], ["Tb", 0.8421, 0.3153, 0.8647], ["O", 0.0702, 0.0513, 0.6997], ["Si", 0.2606, 0.5481, 0.4044], ["Tb", 0.5295, 0.7379, 0.8633], ["N", 0.4243, 0.347, 0.3028], ["Tb", 0.777, 0.5944, 0.423], ["O", 0.0057, 0.3373, 0.8012], ["O", 0.1792, 0.8012, 0.6947], ["N", 0.6355, 0.1079, 0.86], ["Tb", 0.7085, 0.8306, 0.2323], ["O", 0.6544, 0.3305, 0.6768], ["O", 0.9226, 0.4476, 0.6184], ["Tb", 0.6612, 0.4968, 0.2903], ["O", 0.2333, 0.1658, 0.453], ["Si", 0.2521, 0.0884, 0.5058], ["N", 0.23, 0.0753, 0.7904], ["Si", 0.6481, 0.5541, 0.5411], ["O", 0.5946, 0.5893, 0.8356], ["Si", 0.0583, 0.6773, 0.7319], ["Si", 0.8787, 0.9498, 0.8385], ["O", 0.8523, 0.2684, 0.3209], ["Tb", 0.1496, 0.5214, 0.6384], ["Tb", 0.1206, 0.2051, 0.7662], ["Si", 0.9213, 0.364, 0.7482], ["O", 0.9419, 0.0316, 0.5059], ["O", 0.199, 0.9314, 0.8802], ["N", 0.0501, 0.5172, 0.7211], ["Tb", 0.4846, 0.9991, 0.4056], ["O", 0.3631, 0.8482, 0.4735], ["O", 0.001, 0.1822, 0.39], ["O", 0.6936, 0.145, 0.4422], ["O", 0.3926, 0.7059, 0.3953], ["O", 0.4107, 0.1184, 0.5159], ["O", 0.366, 0.6388, 0.6901], ["O", 0.428, 0.0334, 0.2568], ["O", 0.5643, 0.9621, 0.3325], ["Tb", 0.8815, 0.8521, 0.7175], ["O", 0.8583, 0.0124, 0.7799], ["O", 0.1205, 0.0441, 0.2717], ["Tb", 0.6621, 0.1355, 0.2677], ["O", 0.2201, 0.1594, 0.5595], ["Si", 0.4799, 0.4309, 0.8146], ["Tb", 0.1313, 0.7053, 0.8838], ["Tb", 0.3439, 0.8849, 0.5612], ["O", 0.2627, 0.4474, 0.3571], ["O", 0.3455, 0.2416, 0.6676], ["Tb", 0.9625, 0.4709, 0.2724], ["Tb", 0.4613, 0.2479, 0.5971], ["N", 0.2598, 0.9034, 0.3612], ["N", 0.8985, 0.5371, 0.8825], ["O", 0.8621, 0.579, 0.3393], ["Tb", 0.6568, 0.0342, 0.7731], ["Tb", 0.9345, 0.8319, 0.5378], ["H", 0.0799, 0.3406, 0.2092], ["H", 0.7047, 0.371, 0.2046], ["H", 0.8269, 0.6548, 0.2027], ["H", 0.1404, 0.0601, 0.2331], ["H", 0.2577, 0.5466, 0.8979], ["H", 0.6429, 0.0533, 0.8925], ["H", 0.4929, 0.3581, 0.9006], ["H", 0.8533, 0.5454, 0.9176]]}, "structure_after_r2scan": {"lattice_angstrom": [[11.0, 0.0, 0.0], [-5.5, 9.526, 0.0], [0.0, 0.0, 24.458]], "sites_fractional": [["Mo", 0.1641, 0.6912, 0.0591], ["S", 0.8285, 0.3542, 0.9947], ["S", 0.8309, 0.3578, 0.1221], ["Mo", 0.3292, 0.0247, 0.0597], ["S", 0.9986, 0.6956, 0.9963], ["S", 0.997, 0.6898, 0.1229], ["Mo", 0.1629, 0.1922, 0.0598], ["S", 0.8331, 0.8591, 0.9954], ["S", 0.8293, 0.8581, 0.1227], ["Mo", 0.3303, 0.5253, 0.0587], ["S", 0.9963, 0.1907, 0.9948], ["S", 0.9947, 0.1901, 0.123], ["Mo", 0.496, 0.8574, 0.0583], ["S", 0.1617, 0.5234, 0.9953], ["S", 0.1638, 0.5249, 0.1232], ["Mo", 0.496, 0.3578, 0.0585], ["S", 0.1631, 0.0267, 0.9964], ["S", 0.1645, 0.0265, 0.1244], ["Mo", 0.6642, 0.6911, 0.0583], ["S", 0.3283, 0.3575, 0.9951], ["S", 0.3308, 0.36, 0.1237], ["Mo", 0.8291, 0.0246, 0.0588], ["S", 0.4974, 0.6912, 0.9942], ["S", 0.4981, 0.6925, 0.1224], ["Mo", 0.6618, 0.1902, 0.0589], ["S", 0.3296, 0.859, 0.9947], ["S", 0.3303, 0.8571, 0.1232], ["Mo", 0.8301, 0.5238, 0.0582], ["S", 0.4947, 0.1895, 0.9949], ["S", 0.4964, 0.192, 0.1232], ["Mo", 0.9982, 0.8599, 0.0604], ["S", 0.6631, 0.5241, 0.9944], ["S", 0.6632, 0.5238, 0.1221], ["Mo", 0.9965, 0.3571, 0.0589], ["S", 0.6631, 0.0244, 0.9951], ["S", 0.6606, 0.0234, 0.1228], ["O", 0.6033, 0.5693, 0.3719], ["Tb", 0.9496, 0.4746, 0.5348], ["N", 0.7803, 0.3666, 0.7809], ["O", 0.1692, 0.6576, 0.5634], ["O", 0.8113, 0.0542, 0.6051], ["Tb", 0.7641, 0.0724, 0.5166], ["O", 0.0414, 0.0752, 0.8632], ["O", 0.9595, 0.7978, 0.4349], ["Si", 0.5209, 0.7669, 0.7173], ["Si", 0.6242, 0.3021, 0.743], ["Tb", 0.8008, 0.557, 0.6406], ["Tb", 0.9751, 0.1472, 0.2968], ["O", 0.3401, 0.4213, 0.7898], ["Tb", 0.2452, 0.5716, 0.7779], ["O", 0.6695, 0.8734, 0.4369], ["Tb", 0.1334, 0.2743, 0.499], ["N", 0.5006, 0.6961, 0.2649], ["Tb", 0.4416, 0.4702, 0.6863], ["N", 0.5703, 0.4993, 0.6037], ["Tb", 0.6722, 0.8187, 0.6147], ["Tb", 0.9962, 0.7922, 0.3022], ["Tb", 0.4888, 0.7208, 0.4842], ["O", 0.5627, 0.4137, 0.7609], ["O", 0.5889, 0.9215, 0.6849], ["Tb", 0.8995, 0.3084, 0.4057], ["Tb", 0.8, 0.5928, 0.8116], ["N", 0.7346, 0.3593, 0.2414], ["O", 0.8037, 0.0566, 0.2341], ["Tb", 0.112, 0.19, 0.6323], ["O", 0.8744, 0.813, 0.6252], ["O", 0.487, 0.2021, 0.3919], ["Tb", 0.4143, 0.37, 0.3995], ["N", 0.4877, 0.7942, 0.7829], ["O", 0.6843, 0.2262, 0.5563], ["Tb", 0.3412, 0.811, 0.2862], ["O", 0.6756, 0.7202, 0.5297], ["Tb", 0.5996, 0.7696, 0.3507], ["O", 0.1151, 0.6916, 0.2645], ["O", 0.5386, 0.8658, 0.5547], ["N", 0.5122, 0.1316, 0.7557], ["N", 0.821, 0.5901, 0.5419], ["O", 0.1825, 0.3559, 0.696], ["N", 0.8348, 0.8844, 0.3231], ["Tb", 0.1534, 0.7666, 0.4304], ["O", 0.4342, 0.0489, 0.6286], ["O", 0.8307, 0.4385, 0.4501], ["O", 0.1622, 0.9134, 0.5117], ["Tb", 0.332, 0.4633, 0.2664], ["N", 0.6331, 0.708, 0.702], ["Tb", 0.3457, 0.1137, 0.3107], ["Tb", 0.6165, 0.2736, 0.476], ["O", 0.1214, 0.7017, 0.7972], ["O", 0.8412, 0.217, 0.7131], ["N", 0.8959, 0.6585, 0.7272], ["Tb", 0.687, 0.1463, 0.6405], ["O", 0.1098, 0.5396, 0.4049], ["Si", 0.1109, 0.9725, 0.8393], ["N", 0.8234, 0.6921, 0.2347], ["N", 0.4767, 0.3189, 0.8644], ["N", 0.2828, 0.6245, 0.8733], ["O", 0.7476, 0.9053, 0.8811], ["O", 0.2974, 0.4835, 0.4555], ["O", 0.9459, 0.2865, 0.4938], ["N", 0.9391, 0.8351, 0.8263], ["O", 0.1419, 0.3667, 0.5799], ["Tb", 0.2971, 0.0338, 0.7056], ["Tb", 0.4202, 0.0999, 0.8437], ["Tb", 0.903, 0.9629, 0.4147], ["N", 0.5625, 0.4528, 0.4825], ["N", 0.0957, 0.3605, 0.2459], ["Tb", 0.8418, 0.3141, 0.8639], ["O", 0.0687, 0.0506, 0.7016], ["Si", 0.2575, 0.5407, 0.3995], ["Tb", 0.5285, 0.7416, 0.8639], ["N", 0.4284, 0.3437, 0.2982], ["Tb", 0.7765, 0.5907, 0.4246], ["O", 0.0052, 0.337, 0.8014], ["O", 0.176, 0.7981, 0.6942], ["N", 0.6356, 0.1029, 0.8618], ["Tb", 0.7268, 0.8308, 0.2345], ["O", 0.6495, 0.3333, 0.6768], ["O", 0.919, 0.4476, 0.6206], ["Tb", 0.6653, 0.498, 0.2899], ["O", 0.2359, 0.1612, 0.451], ["Si", 0.2544, 0.0842, 0.504], ["N", 0.2289, 0.0733, 0.7922], ["Si", 0.6462, 0.5531, 0.5394], ["O", 0.5921, 0.5908, 0.8376], ["Si", 0.0568, 0.6762, 0.7329], ["Si", 0.8801, 0.9497, 0.8424], ["O", 0.8523, 0.2596, 0.3185], ["Tb", 0.1487, 0.5241, 0.6383], ["Tb", 0.1166, 0.2022, 0.7689], ["Si", 0.9205, 0.3635, 0.748], ["O", 0.9429, 0.0281, 0.5036], ["O", 0.2004, 0.9329, 0.8835], ["N", 0.0493, 0.5172, 0.7222], ["Tb", 0.4857, 0.9899, 0.4043], ["O", 0.3615, 0.8403, 0.4717], ["O", 0.0045, 0.1787, 0.3889], ["O", 0.6931, 0.1396, 0.44], ["O", 0.3867, 0.7007, 0.3909], ["O", 0.4118, 0.1107, 0.515], ["O", 0.3662, 0.6403, 0.6915], ["O", 0.4274, 0.0233, 0.2531], ["O", 0.5637, 0.9543, 0.3296], ["Tb", 0.8783, 0.8507, 0.7185], ["O", 0.8592, 0.0128, 0.7838], ["O", 0.1244, 0.0403, 0.2731], ["Tb", 0.6648, 0.1266, 0.2655], ["O", 0.2259, 0.1601, 0.5571], ["Si", 0.4801, 0.4307, 0.8169], ["Tb", 0.1286, 0.7046, 0.8844], ["Tb", 0.3425, 0.8809, 0.5605], ["O", 0.2644, 0.4428, 0.352], ["O", 0.3361, 0.2375, 0.6632], ["Tb", 0.9593, 0.4663, 0.272], ["Tb", 0.4671, 0.2513, 0.595], ["N", 0.2554, 0.8931, 0.358], ["N", 0.8955, 0.5334, 0.8852], ["O", 0.8655, 0.5724, 0.3396], ["Tb", 0.6584, 0.0367, 0.7724], ["Tb", 0.9342, 0.8284, 0.538], ["H", 0.0564, 0.3236, 0.2077], ["H", 0.6772, 0.3561, 0.2079], ["H", 0.8506, 0.6434, 0.2057], ["H", 0.1454, 0.0545, 0.2343], ["H", 0.256, 0.5389, 0.8977], ["H", 0.6595, 0.05, 0.8904], ["H", 0.5055, 0.3627, 0.902], ["H", 0.8446, 0.5478, 0.9174]]}, "definitions": "The barrier for holes is the channel's valence edge less the insulator's, and that for electrons is the insulator's conduction edge less the channel's. By our own rule, the glass's valence edge passes over one filled level for every 20 anions, which in oxides usually puts it 0.2 to 0.7 eV under the highest, and with nitrogen can put it further. Its conduction edge passes over up to as many empty levels that are spread over fewer than ten atoms.", "notes_on_the_results": {"why_null": "Most of this design's stacks have no gap, so charge can cross their interfaces and pin the line-up. The mean barriers are left null, as are those of each stack with no gap."}, "run_times": ["r²SCAN and HSE06 on the channel in our DFT code, 2 runs (3 to 12 atoms): 8 to 30 s each on 16 vCPUs (AMD EPYC, Intel Xeon).", "melt, quench and vibrations of the glass with PET-MAD, 6 runs (103 atoms): 1,959 to 2,384 s each on 4 vCPUs (AMD EPYC).", "r²SCAN relaxation of the glass in our DFT code, 6 runs (103 atoms): 159 to 910 s each on 16 vCPUs (AMD EPYC, Intel Xeon).", "levels of the glass in our DFT code, once with HSE06 and twice with dielectric-dependent PBE0, 6 runs (103 atoms): 219 to 368 s each on 16 vCPUs (AMD EPYC).", "melt and quench of the film with PET-MAD, 16 runs (131 atoms): 889 to 2,569 s each on 4 vCPUs (AMD EPYC, Intel Xeon).", "relaxation of the sheet on the film with PET-MAD and D3, 16 runs (167 atoms): 389 to 765 s each on 4 vCPUs (AMD EPYC).", "r²SCAN+rVV10 relaxation of the stack in our DFT code, 16 runs (167 atoms): 89 to 169 s each on 16 vCPUs (AMD EPYC, Intel Xeon)."]}